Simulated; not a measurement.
{"fragment": "H", "formula": "H", "covered_by": "CO*, 6 in the cell, or 3.8 a nm²", "face": "Ru(0001)", "about": "Part of a network of reactions for the thermal atomic layer deposition of Ru on itself. The slab was cut from the crystal at rev-vdW-DF2's lattice (a = 2.711, c = 4.276 Å), and is 6.4 Å thick, with its lowest 50% of atoms held. In rev-vdW-DF2's tests of this slab with Cl, CO and an adatom, a finer k-mesh than the energies' moved an energy of adsorption by up to 0.01 eV (0.5%), a wider cell (where the site was the same) by 0.01 eV (0.6%), and more held layers by 0.07 eV (3.3%), where the percentages are of those energies' mean size.", "method": "Plane-wave PAW DFT in our DFT code. rev-vdW-DF2 made the structures and vibrations, from starts that learned potentials proposed, and r²SCAN+rVV10, optB88-vdW and RPBE are single points on those structures. optB88-vdW is close kin to rev-vdW-DF2, so their agreement shows little. RPBE has no dispersion, so it binds large fragments too weakly, to the slab and to each other. A star marks what is adsorbed. Energies are electronic, with no zero-point energy unless they say so. PET-MAD ran with D3 dispersion. The slab is Ru100, with its lowest 50 atoms held, in a cell of 1.59 nm² by 22.5 Å, with a dipole correction. Its k-mesh is 2×2 shifted for structures and 3×3 shifted for energies, which are extrapolated from a Gaussian smearing of 0.2 eV. Each energy had a search for lower electronic states. rev-vdW-DF2's also tested for a magnet, and the other methods have spin only where it found one. In a bond or a structure the slab's atoms are marked (s) and the layer's (l), and z is from the slab's highest atom under the layer alone. Atoms count as bonded within 1.22 times the sum of their covalent radii plus 0.1 Å, and hollows of different stacking aren't told apart. Wavenumbers are with the slab held still, so by the reduced mass the stretch of a bond to one of its atoms is too low, by up to about half where that atom is much the lighter. The layer is held still too, so the stretch of a heavy atom's bond to one of its light atoms can be several times too low. The layer's copies are spectators, and whatever the equation names is added to them. Every structure has that same count, which stay whole on the slab but are arranged anew, and its energy is taken against the layer alone, as its own search arranged it, which needn't be the lowest way. What is added can squeeze the spectators into the rest of a small cell, which can cost more than on a wide face at this coverage. Only a metal atom that is added, bare or in a complex, may bond to spectators, and not if one of its ligands is their like. Any other bond to one counts as another species, and so as another step. Whether such a layer would form, or last at a process's temperature, isn't tested here.", "the_layer_alone_in_rev-vdW-DF2": {"copies_by_their_bonds": {"C to 1 Ru": 6}}, "known_errors": ["Against 9 binding energies of H, O and small molecules on Ru, Rh and Ir, derived from measurements, the mean absolute error was 0.33 eV (29% of the mean size) in rev-vdW-DF2, 0.49 (43%) in r²SCAN+rVV10, 0.33 (29%) in optB88-vdW and 0.29 (25%) in RPBE. In rev-vdW-DF2, all of them were too strong. RPBE's error is mostly that of NH₃ and two alkanes, which it binds too weakly or not at all. In rev-vdW-DF2, 7 differences between them of over 0.2 eV (0.61 on average) were 25% off, and 100% had the right sign. So rev-vdW-DF2 missed our pass mark (0.2 eV and 25%, with differences under 50% off and 85% right in sign). Trends between faces are barely tested. No measured case had a halogen, a precursor or a large ligand, or was on Mo or a compound.", "That check is of clean faces. Among spectators only two values were checked, water's binding among O on Ru and CO's barrier to burning among O on Rh (with 0.44 of a layer, against the measured 0.5), and the mean absolute error was 0.18 eV (20% of the mean size) in rev-vdW-DF2, 0.33 (37%) in r²SCAN+rVV10, 0.18 (21%) in optB88-vdW and 0.27 (30%) in RPBE. These are too few for a pass.", "A lower arrangement may exist. A fragment that is no step's reactant has seldom had such a start.", "Of 161 random states and tops on covered faces, a search twice as long from another seed found one lower by over 0.1 eV for 29 (18%), by 1.12 eV at most, and only a higher one for 25. It found one for 1 of the 2 that had none.", "In 14 random cases with no spin in the narrower cells, VASP's r²SCAN+rVV10 gave the saddles' heights over their two ends within 0.008 eV of this program's on average (1.0% of their mean size), and 0.04 eV at worst."], "search": "The learned potential PET-MAD relaxed 73 starts, and then 32 changes to the lowest. Another learned potential relaxed the lowest again. DFT relaxed 4 of the proposed structures.", "reaction": "0.5 H2(g) → H*", "its_energy_eV": {"covered": {"rev-vdW-DF2": -0.56, "r²SCAN+rVV10": -0.66, "optB88-vdW": -0.5, "RPBE": -0.39, "range": "0.27 eV, 51% of their mean size (0.16 eV without RPBE)", "signs": "agree"}, "clean": {"rev-vdW-DF2": -0.62, "r²SCAN+rVV10": -0.73, "optB88-vdW": -0.56, "RPBE": -0.47}}, "rise_from_the_clean_face_eV": {"rev-vdW-DF2": 0.06, "r²SCAN+rVV10": 0.07, "optB88-vdW": 0.06, "RPBE": 0.08, "range": "0.02 eV, of values near zero (0.01 eV without RPBE)", "signs": "agree"}, "in_rev-vdW-DF2": {"bonded": "H to 3 Ru", "bonded_on_the_clean_face": "H to 3 Ru", "bonds_to_the_slab_Å": {"H1–Ru(s)": [1.88, 1.91, 1.91]}, "bader_charge_e": -0.25, "work_function_eV": {"the_layer_alone": 5.92, "with_it": 5.92}, "wavenumbers_cm-1": "753 827 1104", "to_the_nearest_spectators_Å": ["H1–C(l) 3.35", "H1–C(l) 4.23", "H1–C(l) 4.27"], "structure_Å": "H1 0.00 0.00 0.96; Ru(s) 0.00 -1.56 -0.11; Ru(s) -1.36 0.80 -0.11; Ru(s) 1.37 0.80 -0.11; C(l) 0.04 3.22 1.89; C(l) 1.35 -3.90 1.88; C(l) 4.08 0.83 1.88"}, "notes": ["Some of the clean face's values are from a cell of another width."], "run_times": ["a search for a fragment's layers with the learned potential PET-MAD (162 atoms): 6,387 s on 16 vCPUs (Intel Xeon).", "anneals by molecular dynamics, and relaxations with a learned potential, and not DFT (112 atoms): 91 s on one shared H100.", "relaxations with a learned potential, and not DFT, 2 runs (112 to 113 atoms): 1 to 2 s each on one shared H100.", "rev-vdW-DF2 relaxation of a slab in our DFT code, 8 runs (112 to 113 atoms): 148 to 380 s each on 16 vCPUs (AMD EPYC, Intel Xeon).", "rev-vdW-DF2 single point on a slab in our DFT code, with a search for lower electronic states, 3 runs (112 atoms): 61 to 1,033 s each on 16 vCPUs (AMD EPYC, Intel Xeon).", "a search for a fragment's poses with the learned potential PET-MAD (101 atoms): 45 s on 16 vCPUs (AMD EPYC).", "a search for a fragment's poses among spectators with the learned potential PET-MAD (113 atoms): 220 s on 16 vCPUs (Intel Xeon).", "r²SCAN+rVV10 single point on a slab in our DFT code, with a search for lower electronic states, 2 runs (112 to 113 atoms): 388 to 987 s each on 16 vCPUs (AMD EPYC, Intel Xeon).", "optB88-vdW single point on a slab in our DFT code, with a search for lower electronic states, 2 runs (112 to 113 atoms): 195 to 230 s each on 16 vCPUs (Intel Xeon).", "RPBE single point on a slab in our DFT code, with a search for lower electronic states, 2 runs (112 to 113 atoms): 67 to 103 s each on 16 vCPUs (AMD EPYC, Intel Xeon).", "a run of our DFT code that needed more memory (113 atoms): 1,052 s on 16 vCPUs (Intel Xeon).", "rev-vdW-DF2 single point on a slab in our DFT code, with a search for lower electronic states (113 atoms): 1,134 s on 32 vCPUs (Intel Xeon).", "rev-vdW-DF2 force constants of an adsorbate by finite differences in our DFT code (113 atoms): 709 s on 16 vCPUs (Intel Xeon)."]}